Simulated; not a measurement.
{"formula": "La3Hf", "space_group": "I4/mmm", "property": "relaxed structure and formation energy", "method": {"name": "r²SCAN", "program": "dft", "known_error": "On alloys and other crystals with few anions or none in our tests, it missed measured formation enthalpies by 0.05 eV per atom and volumes by 1.5% on average. Its competing phases and elements may have used any of our builds. Put on one zero, their energies agreed within 0.13 meV per atom in nine of ten, but about one magnetic run in fifty ended in another state."}, "notes": ["A learned potential took the relaxation's first steps, and DFT finished it. No distortion of lower symmetry was looked for, except any that an order of spins or orbitals brings, so the crystal may be unstable against one.", "The values with spin–orbit coupling rest on a further run, with no atom moved. All the others leave it out.", "The hull is built from a list of measured and predicted phases of these elements, in the same method. Most of those were relaxed by a learned potential and then loosely by DFT, which in a few left the potential's cell as it was.", "In our tests the cohesive energies of 22 transition metals missed by 0.4 eV per atom on average, and a compound carries its elements' errors in proportion.", "The states at the Fermi level are averaged over about 0.1 eV.", "A label such as La1 counts that element's sites, in the structure's order.", "The formation energy is relative to double hcp La and hcp Hf."], "structure": {"cell": {"a": 4.993, "c": 10.194}, "sites": [["Hf", "2a", 0, 0, 0], ["La", "2b", 0, 0, 0.5], ["La", "4d", 0, 0.5, 0.25]], "relaxed_in": "r²SCAN", "before_relaxation": {"source": "a guess, made by putting other elements into a known structure and scaling its cell", "space_group": "I4/mmm", "cell": {"a": 5.169, "c": 9.439}, "sites": [["Hf", "2a", 0, 0, 0], ["La", "2b", 0, 0, 0.5], ["La", "4d", 0, 0.5, 0.25]]}}, "values": {"formation_energy_eV_per_atom": 0.212, "energy_above_hull_meV_per_atom": 212, "cohesive_energy_eV_per_atom": 4.33, "band_gap_eV": 0.0, "states_at_fermi_level_per_eV_per_atom": 1.21, "unenhanced_sommerfeld_coefficient_mJ_per_K2_per_mol_of_atoms": 2.86, "density_g_per_cm3": 7.78, "volume_Å3_per_atom": 31.77, "magnetic_order": "none", "formation_energy_with_spin_orbit_eV_per_atom": 0.214, "band_gap_with_spin_orbit_eV": 0.0, "states_at_fermi_level_with_spin_orbit_per_eV_per_atom": 1.21, "dimensions_of_bonding": 3, "is_polar": false, "nearest_neighbours_Å": {"La–Hf": 3.53, "La–La": 3.53}, "neighbours": {"Hf": "12 La (4 at 3.53 and 8 at 3.57 Å) [cuboctahedron]", "La1": "4 Hf at 3.53 Å and 8 La at 3.57 Å [cuboctahedron]", "La2": "8 La (4 at 3.53 and 4 at 3.57 Å) and 4 Hf at 3.57 Å [cuboctahedron]"}, "lowest_mixture_of_other_formulas": [{"formula": "La", "share_of_atoms": 0.75}, {"formula": "Hf", "share_of_atoms": 0.25}], "energy_above_that_mixture_meV_per_atom": 212}, "notes_on_the_results": {"notes": ["Another structure of this formula, one from the Materials Project in space group P6_3/mmc, lies 1 meV per atom below the crystal, which counts as a tie, and its volume is about 5% larger.", "No lower state came from starting with parallel or opposed spins."]}, "run_times": {"relaxation_and_ground_state": ["The learned potential PET-MAD, first guess at the structure, which DFT may not use (4 atoms): 12 s on 4 vCPUs (AMD EPYC).", "r²SCAN single point, 14 runs: from 7 s (4 atoms, 245 k-points, light settings) to 24 s (8 atoms, 128 k-points, spin-polarised, light settings) on 4 vCPUs (AMD EPYC), summing to 3.0 min.", "r²SCAN relaxation, 2 runs (4 atoms, 288 k-points): 8 s (2 steps) and 17 s (6 steps) on 4 vCPUs (AMD EPYC).", "r²SCAN relaxation (4 atoms, 2,025 k-points, 4 steps): 11 s on 16 vCPUs (AMD EPYC).", "r²SCAN single point with band energies (4 atoms, 400 k-points, bands at 153 k-points): 16 s on 4 vCPUs (AMD EPYC).", "r²SCAN single point with density of states (4 atoms, 1,024 k-points): 19 s on 4 vCPUs (AMD EPYC).", "r²SCAN+SOC single point with density of states (4 atoms, 1,024 k-points): 19 s on 16 vCPUs (AMD EPYC).", "Together these used 25 vCPU-minutes."]}}